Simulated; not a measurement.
{"formula": "Sr3Mn2O6", "space_group": "I4/mmm", "property": "magnetic ordering temperature, exchange couplings and magnons", "method": {"name": "r²SCAN linear response, with a classical Monte Carlo", "program": "The DFT code and UppASD 6.0.2"}, "notes": ["The spins are turned slightly, with all the electrons free to relax, and the energy is mapped on E = −Σ J e·e over pairs of unit vectors, so a positive J favours parallel spins.", "The magnons are from linear spin-wave theory without anisotropy.", "The response leaves out the U with which the crystal was relaxed.", "The Curie–Weiss temperature is much rougher than an ordering temperature, and can have the wrong sign where couplings compete.", "A coupling's neighbours are the number of such pairs that an atom of its first site has, on average.", "With the same couplings, quantum spins S would have mean-field and Curie–Weiss temperatures (S + 1)/S times as large as these classical ones.", "An element's sites are numbered as they come in the structure.", "The remaining notes are on the crystal's structure and ground state.", "In our tests on oxides, the gap in r²SCAN with a U missed measured ones by 0.5 eV on average, and was about as often too wide as too narrow.", "r²SCAN+U can choose the wrong magnetic order, or give one to a crystal that really has none."], "caution": "Some of these results are doubtful; see the notes after them.", "structure": {"cell": {"a": 3.807, "c": 20.427}, "sites": [["Sr", "2a", 0, 0, 0], ["Sr", "4e", 0, 0, 0.1843], ["Mn", "4e", 0, 0, 0.4029], ["O", "4e", 0, 0, 0.3045], ["O", "8g", 0, 0.5, 0.0839]], "relaxed_in": "r²SCAN+U (U = 1.7 eV on Mn)", "starting_structure": "a calculated one from the Alexandria database"}, "values": {"neel_temperature_K": 122, "mean_field_temperature_K": 274, "curie_weiss_temperature_K": -311, "model_keeps_the_order": true, "magnon_bandwidth_meV": 38, "fastest_magnon_speed_km_per_s": 12, "slowest_magnon_speed_km_per_s": 0.57, "mean_spins_with_what_they_induce_μB": {"Mn": 3.79}, "chief_couplings": [{"pair": "Mn–Mn", "distance_Å": 3.81, "neighbours": 4, "spins": "opposed", "J_meV": -13.8}, {"pair": "Mn–Mn", "distance_Å": 3.97, "neighbours": 1, "spins": "opposed", "J_meV": -20.0}, {"pair": "Mn–Mn", "distance_Å": 5.38, "neighbours": 4, "spins": "parallel", "J_meV": -0.6}, {"pair": "Mn–Mn", "distance_Å": 6.8, "neighbours": 4, "spins": "half opposed", "J_meV": -0.24}, {"pair": "Mn–Mn", "distance_Å": 7.61, "neighbours": 4, "spins": "parallel", "J_meV": -0.8}]}, "ground_state": {"method": "r²SCAN+U", "program": "dft", "energy_above_hull_meV_per_atom": 27, "magnetic_order": "antiferromagnetic"}, "notes_on_the_results": {"notes": ["In this calculation it is an insulator. The moment on O1 (0.17 μB) counts as induced, and not as a spin. Induced moments are by Hirshfeld's partitioning.", "All of one atom's couplings add up to: Mn +70.7 meV. In such a sum each counts as positive where it favours this order. The model fades them out between 7 and 14 Å, and each sum is of the faded ones, though the chief couplings are given whole. In the model, parallel spins lie 76 meV per spin above this order, with the structure held.", "In the model this order is stable against every small turn, so no spiral, canting or other order lies lower.", "In one direction its order has next to no stiffness, since its layers or chains are hardly coupled or since couplings cancel, and a lone layer or chain of such spins never quite orders. So the Monte Carlo's figure is only an estimate: the temperature at which the order spreads across the finite sample that was simulated, or across one of its layers. Whether and where the real crystal orders would depend on its anisotropy and on quantum fluctuations, which are left out.", "The response is on a k-mesh of 100 points, with a smearing of 0.05 eV.", "For Cr, Mn, Fe and Ni, r²SCAN's couplings are usually too strong (judging by Alaei et al., arXiv:2504.15764). Classical spins order too low, which partly hides that in the temperature.", "The remaining notes are on the crystal's structure and ground state.", "Another structure of this formula, one built by analogy with a form of Sr₃Co₂O₆, in space group R-3c, lies 23 meV per atom below the crystal.", "In rougher runs, whose k-points may differ, another magnetic order lies only 1.7 meV per Mn above the one that is given, and has a gap in r²SCAN+U that is about 0.8 eV narrower."]}, "run_times": {"this_property": ["r²SCAN single point (22 atoms, 48 k-points, spin-polarised, light settings): 31 s on 4 vCPUs (AMD EPYC).", "r²SCAN single point with exchange couplings (22 atoms, 100 k-points, spin-polarised): 6.9 min on 16 vCPUs (Intel Xeon).", "UppASD, classical Heisenberg Monte Carlo temperature scan with the model's ground state and spin waves (4 spins and 290 couplings per cell, supercells of some thousands of spins): 4.0 min on 2 vCPUs (AMD EPYC).", "Together these used 2.0 vCPU-hours."]}}